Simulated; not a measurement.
{"film": "amorphous MgSiO₃", "guest": "La", "method": "Plane-wave PAW DFT in our DFT code, at Γ, in fixed periodic cells with one added atom of the guest. Many starts were proposed by a learned potential, and r²SCAN found every structure here, with a cutoff of 330 eV, coarse grids and a held total spin. Energies are single points at those structures, with a free spin and the program's search for lower electronic states, in r²SCAN, r²SCAN+rVV10 and PBEsol at 570 eV, and in HSE06 and DD-PBE0 at 510 eV. (The cutoffs are smooth, and the program's warnings quote their upper ends, 10% higher.) Another method may prefer another site, spin or path than r²SCAN's. DD-PBE0 is PBE0 with 1/ε∞ of exact exchange, here 0.4. A full shell with a wide gap was tested for a magnetic state only in r²SCAN. There is no spin–orbit coupling, and no thermal or zero-point term. A cell's highest filled and lowest empty Kohn–Sham levels are given where they lie at the guest, shifted for its images, which can put them outside the gap.", "cells": "The film is modelled by 5 periodic cells, with no surface, which were chosen from 8 for a low energy and a wide gap. They were quenched from the melt, with springs to keep hot anions from pairing: 5 by the learned potential NEP89, under 1 GPa, at a median of about 9 K/ps. The learned potential PET-MAD-S 1.6 then annealed each briefly and kept whichever of 210 or more local disturbances lowered it, and r²SCAN+rVV10 relaxed it to zero stress. This record uses 2 of them.", "check_against_measurements": "We found no measured energy of solution or charge level to check these against. Ten ions' bonds in silica, two silicate glasses and As₂Se₃ were a mean of 3.7% from those in X-ray absorption, and mostly too long, which missed our mark of 3%. The measured ions have compensating charges nearby, which these lack, and six are in a glass of another composition.", "known_errors": "Cells scatter by a median 0.14 eV, and in 10 trials another seed's first search moved the stablest energy by a mean of 0.15 eV (each about 6% of a typical one), and at worst by 0.65 eV. In cells four times as large, 9 energies at charge +1 moved by a mean of 0.02 eV (about 1%), 16 at +2 by 0.10 eV (2%), and 10 at higher charges by 0.25 eV (5%), and at worst by 0.53 eV. About a tenth of charged sites have a potential that is centred away from the guest, and can be further off. VASP's r²SCAN, at the same structures, differed from 21 energies of solution by a mean of 0.04 eV (1.5%). A search twice as hard found a site over 0.1 eV lower for 16 of 81 charges, and ended that much higher for 3. Real films have rarer and deeper sites, and other defects, than a few small cells do, and their density may differ.", "film_alone": {"atoms_in_a_cell": {"Mg": 22, "O": 66, "Si": 22}, "density_g_per_cm3": 2.81, "r²SCAN_permittivity_at_Γ_as_a_median_of_three_cells": {"static": 7.14, "optical": 2.53}, "gap_at_Γ_eV": {"r²SCAN": 4.49, "r²SCAN+rVV10": 4.39, "PBEsol": 3.8, "HSE06": 5.57, "DD-PBE0": 7.84}}, "definitions": "An energy of solution is that of moving one atom from its own crystal (fcc La, relaxed in each semilocal method on a dense mesh), or from the vacuum, to the lowest site found in a cell. Any electrons go to or from the middle of that method's gap. A real contact sets another Fermi level, and each eV higher adds the charge × 1 eV, so a negative energy needn't mean that the metal dissolves. A charge is the whole cell's, and needn't be the guest's oxidation state. Its images are corrected by Kumagai and Oba's scheme. Charges from 0 to +3 were tried. A learned potential relaxed over 100 starts in a cell, in its voids and its bonds, and at each charge r²SCAN relaxed the lowest few and some others. In cell 1 r²SCAN also started from low sites found there for Ir, Mo and Ru. In cell 2 r²SCAN also started from low sites found there for Mo and Ir. The guest replaces no atom, so a slow reaction with the film could end lower. A charge has values only if r²SCAN leaves no loose electron, hole or spin in the film in at least half of the cells, though the film's own bonds may take up or give a pair of electrons. A level under 0 or over the gap lies in a band. Two of the film's atoms count as bonded up to 0.33 Å over their covalent radii's sum, unless both are Si, Ge, B or P and they share two or more N, O or C neighbours. A bond is listed as broken or made only if their distance also changes by over 0.5 Å, and a metal's contacts with metals, Si or Ge aren't listed.", "stablest_charge_at_mid-gap": {"r²SCAN": "+3", "r²SCAN+rVV10": "+3", "PBEsol": "+3", "HSE06": "+3", "DD-PBE0": "+3"}, "its_mean_energy_of_solution_eV": {"from_its_crystal": {"r²SCAN": -4.55, "r²SCAN+rVV10": -4.88, "PBEsol": -4.41}, "from_the_free_atom": {"r²SCAN": -8.47, "r²SCAN+rVV10": -9.1, "PBEsol": -9.15, "HSE06": -9.18, "DD-PBE0": -10.09}}, "references'_moments_μB": {"the_free_atom": {"r²SCAN": 3.0, "r²SCAN+rVV10": 3.0, "PBEsol": 1.0, "HSE06": 1.0, "DD-PBE0": 3.0}}, "mean_charge_levels_over_the_valence_edge_eV": {"r²SCAN": {"+3/+1": 3.42, "+1/0": 4.35}, "r²SCAN+rVV10": {"+3/+1": 3.4, "+1/0": 4.29}, "PBEsol": {"+3/+1": 2.97, "+1/0": 3.82}, "HSE06": {"+3/+1": 4.26, "+1/0": 5.38}, "DD-PBE0": {"+3/+1": 5.71, "+1/0": 7.07}}, "methods_agree_on": {"the_stablest_charge": true, "the_sign_from_its_crystal": true, "the_sign_from_the_free_atom": true}, "by_charge": {"0": {"mean_from_its_crystal_eV": {"r²SCAN": -0.09, "r²SCAN+rVV10": -0.38, "PBEsol": -0.33}, "mean_from_the_free_atom_eV": {"r²SCAN": -4.02, "r²SCAN+rVV10": -4.59, "PBEsol": -5.08, "HSE06": -3.64, "DD-PBE0": -3.36}, "r²SCAN_lowest_sites": {"cell 1": {"from_its_crystal_eV": 0.12, "film's_bonds_changed": {"broken": {"Mg–O": 3, "Si–O": 1}, "made": {"Mg–O": 3, "Si–Si": 1}}, "neighbours_Å": "O 2.33, O 2.41, O 2.42, O 2.56, O 2.68, O 2.74, O 2.80, O 3.03", "guest's_Bader_charge_e": 1.98, "cell's_moment_μB": 1.0, "guest's_Hirshfeld_moment_μB": 0.3, "atoms_within_3.6_Å_of_the_guest_xyz": "O -2.10 -0.96 0.37; O 0.37 0.46 2.34; O 2.12 -0.14 -1.16; O -1.41 1.83 1.10; O 1.95 -1.56 0.98; O -0.10 -2.73 0.09; O -1.32 -1.51 -1.95; Si -2.60 -0.29 -1.19; O 1.33 2.66 -0.58; Si -0.42 1.86 2.40; Si 2.83 -1.38 -0.44; Si -2.67 1.82 -0.07; Si 0.98 -2.85 1.29; Si -0.97 -2.97 -1.27; O 2.77 1.51 1.28; Si 1.96 2.84 0.93; O 0.32 -2.32 2.70"}, "cell 2": {"film's_bonds_changed": {"broken": {"Mg–O": 13, "Si–O": 1}, "made": {"Mg–O": 11, "Si–Si": 1}}, "neighbours_Å": "O 2.39, O 2.45, O 2.45, O 2.49, O 2.54, O 2.67, O 2.85", "guest's_Bader_charge_e": 2.21, "cell's_moment_μB": 1.0, "guest's_Hirshfeld_moment_μB": 0.11, "atoms_within_3.6_Å_of_the_guest_xyz": "O -1.20 -0.72 1.93; O 0.87 -1.04 -2.04; O -0.62 2.36 -0.24; O 2.35 0.73 -0.38; O 1.12 1.34 1.85; O -2.02 0.75 -1.58; O 1.78 -2.23 -0.02; Si 2.40 1.82 0.93; Si -1.98 2.37 -1.11; Si 2.17 -1.89 -1.60; Mg -1.26 0.94 3.05"}}}, "+1": {"mean_from_its_crystal_eV": {"r²SCAN": -2.2, "r²SCAN+rVV10": -2.48, "PBEsol": -2.26}, "mean_from_the_free_atom_eV": {"r²SCAN": -6.13, "r²SCAN+rVV10": -6.69, "PBEsol": -7.0, "HSE06": -6.23, "DD-PBE0": -6.51}, "r²SCAN_lowest_sites": {"cell 1": {"from_its_crystal_eV": -1.84, "charge_correction_in_that_eV": 0.3, "film's_bonds_changed": {"broken": {"Mg–O": 10, "Si–O": 2}, "made": {"Mg–O": 8, "Si–O": 1}}, "neighbours_Å": "O 2.24, O 2.33, O 2.35, O 2.49, O 2.61, O 2.74, O 2.76, O 3.00", "guest's_Bader_charge_e": 2.17, "cell's_moment_μB": 0, "atoms_within_3.6_Å_of_the_guest_xyz": "O 0.87 0.12 2.06; O -2.00 1.17 -0.30; O -0.04 -1.51 -1.80; O -1.59 -1.81 0.61; O 2.58 -0.15 -0.36; O 1.59 2.23 0.04; O 1.28 -2.42 0.35; O -0.32 2.36 1.82; Si 1.08 -2.57 -1.25; Si 2.66 1.36 -0.90; Si 0.08 1.18 2.94; Mg 1.65 -1.73 2.24; Mg -2.89 -1.39 -0.81; O 1.99 1.28 -2.39; Si 0.58 3.29 0.76; Mg 1.34 -0.52 -3.15; Si -2.78 1.26 -1.71; Mg -2.51 2.05 1.42; O -2.67 -0.23 -2.36; O -1.45 0.65 3.20"}, "cell 2": {"from_its_crystal_eV": -2.57, "charge_correction_in_that_eV": 0.33, "film's_bonds_changed": {"broken": {"Mg–O": 18, "Si–O": 1}, "made": {"Mg–O": 16, "Si–O": 1}}, "neighbours_Å": "O 2.32, O 2.42, O 2.52, O 2.59, O 2.65, O 2.66, O 2.68, O 2.69, O 3.11", "guest's_Bader_charge_e": 2.21, "cell's_moment_μB": 0, "atoms_within_3.6_Å_of_the_guest_xyz": "O -2.05 -1.08 -0.09; O 0.98 -1.36 -1.74; O 0.64 -2.38 0.50; O 2.13 -0.35 1.42; O -1.58 2.04 0.59; O 0.98 2.17 1.19; O -1.13 0.46 -2.39; O -0.71 0.03 2.59; O 2.92 0.63 -0.85; Si 1.56 -2.64 -0.85; Mg 1.27 0.88 2.80; Si -0.38 3.06 1.05; Mg -2.21 -1.26 -2.07; Si 3.23 -0.52 0.26; O 1.57 2.57 -1.73; Mg 0.35 -0.75 -3.44; Mg 1.49 -2.33 2.22"}}}, "+3": {"mean_from_its_crystal_eV": {"r²SCAN": -4.55, "r²SCAN+rVV10": -4.88, "PBEsol": -4.41}, "mean_from_the_free_atom_eV": {"r²SCAN": -8.47, "r²SCAN+rVV10": -9.1, "PBEsol": -9.15, "HSE06": -9.18, "DD-PBE0": -10.09}, "r²SCAN_lowest_sites": {"cell 1": {"from_its_crystal_eV": -3.97, "charge_correction_in_that_eV": 2.13, "film's_bonds_changed": {"broken": {"Mg–O": 2}, "made": {"Mg–O": 6}}, "neighbours_Å": "O 2.32, O 2.42, O 2.42, O 2.53, O 2.73, O 2.73, O 2.84", "guest's_Bader_charge_e": 2.25, "cell's_moment_μB": 0, "atoms_within_3.6_Å_of_the_guest_xyz": "O -1.22 -0.29 -1.95; O 1.27 -2.05 0.15; O 2.28 0.81 -0.18; O -0.90 0.52 2.30; O 1.47 -0.32 2.28; O 0.59 2.62 0.50; O -1.26 -2.06 1.49; Mg 0.80 -2.20 1.99; Si 2.19 2.31 0.50; Si 0.43 0.38 3.30; Mg -2.54 -0.76 2.25; O -1.79 2.33 -1.91; Si -2.04 0.95 -2.70"}, "cell 2": {"from_its_crystal_eV": -5.12, "charge_correction_in_that_eV": 2.16, "film's_bonds_changed": {"broken": {"Mg–O": 18}, "made": {"Mg–O": 17}}, "neighbours_Å": "O 2.36, O 2.39, O 2.44, O 2.44, O 2.61, O 2.63, O 2.69, O 2.80, O 3.30", "guest's_Bader_charge_e": 2.25, "cell's_moment_μB": 0, "atoms_within_3.6_Å_of_the_guest_xyz": "O -1.83 -1.49 -0.08; O 1.10 -1.49 -1.51; O 0.98 1.82 1.28; O -1.48 1.86 0.56; O 2.13 -0.77 1.29; O -1.04 0.14 -2.41; O -0.62 -0.30 2.60; O 1.21 1.89 -1.68; Si -0.26 2.84 1.09; Mg 1.36 0.59 2.82; O 3.17 0.44 -0.82; Mg -2.13 -1.63 -2.05; Si 1.96 -2.71 -0.92; Si 3.39 -0.71 0.27; Mg 0.47 -1.02 -3.37"}}}}, "charges_with_no_value": {"+2": "In r²SCAN an electron lies in the film, away from the guest, in most or all of the cells."}, "doubts": ["Some of these results are doubtful; see the notes after them."], "notes_on_the_results": {"doubts": ["At charge 0 in cell 2, in r²SCAN, r²SCAN+rVV10, PBEsol, HSE06 and DD-PBE0, an electron lies in the film, away from the guest.", "At charge 0 in cell 2, the program questions the state or energy in HSE06 and DD-PBE0 (gap_may_close).", "At charge 0 in cell 2, the film ends 0.31 eV lower in r²SCAN once the guest is taken out again, and that gain isn't counted."]}, "run_times": ["the guest's starting places, by geometry alone, 2 runs: 11 s each on 4 vCPUs (Intel Xeon).", "relaxations with a learned potential, and not DFT, 16 runs (111 atoms): 8 to 46 s each on one shared H100.", "relaxations at each charge, in r²SCAN at the searches' cutoff, in our DFT code, 2 runs (111 atoms): 913 to 963 s each on 16 vCPUs (AMD EPYC, AMD EPYC 9755).", "relaxations at each charge, in r²SCAN at the searches' cutoff, in our DFT code, 7 runs (111 atoms): 62 to 392 s each on 4 vCPUs (AMD EPYC).", "single points in r²SCAN, then r²SCAN+rVV10, then PBEsol, with the search for lower states, in our DFT code, 8 runs (110 to 111 atoms): 44 to 595 s each on 8 vCPUs (AMD EPYC, AMD EPYC 9755, Intel Xeon).", "single points in HSE06, then DD-PBE0, with the search for lower states, in our DFT code, 2 runs (110 atoms): 12 s each on one H200.", "relaxations of the film with the guest taken out, in r²SCAN at the searches' cutoff, in our DFT code, 2 runs (110 atoms): 343 to 345 s each on 4 vCPUs (AMD EPYC 9755).", "single points in r²SCAN, with the search for lower states, in our DFT code, 2 runs (110 atoms): 72 to 154 s each on 8 vCPUs (AMD EPYC, AMD EPYC 9755).", "single points in HSE06, then DD-PBE0, with the search for lower states, in our DFT code, 6 runs (111 atoms): 15 to 36 s each on one H100.", "the free atom in r²SCAN, in our DFT code (1 atoms): 119 s on 8 vCPUs (AMD EPYC).", "the free atom in r²SCAN+rVV10, in our DFT code (1 atoms): 150 s on 8 vCPUs (AMD EPYC).", "the free atom in PBEsol, in our DFT code (1 atoms): 238 s on 8 vCPUs (AMD EPYC).", "the free atom in HSE06, in our DFT code (1 atoms): 66 s on 8 vCPUs (AMD EPYC).", "the free atom in DD-PBE0, in our DFT code (1 atoms): 512 s on 8 vCPUs (Intel Xeon).", "the guest's own crystal, relaxed in r²SCAN, in our DFT code (1 atoms): 37 s on 8 vCPUs (AMD EPYC).", "the guest's own crystal, relaxed in r²SCAN+rVV10, in our DFT code (1 atoms): 22 s on 8 vCPUs (AMD EPYC).", "the guest's own crystal, relaxed in PBEsol, in our DFT code (1 atoms): 11 s on 8 vCPUs (AMD EPYC)."]}